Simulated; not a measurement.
{"formula": "La2Ag3In4Al", "space_group": "P-4m2", "property": "electric field gradients and quadrupole couplings", "method": {"name": "r²SCAN", "program": "dft", "known_error": "In our tests on 74 crystals, 83 quadrupole couplings of various elements lay typically 10% from the measured ones, and within 25% four times in five, though small ones can be far off."}, "notes": ["The gradients are for atoms at rest. Vzz is the tensor's principal value of largest size. A coupling is the size of eQVzz/h, for the isotope's tabulated quadrupole moment Q (Stone, IAEA, INDC(NDS)-0833, 2021). A site's number counts its element's sites in the structure's order.", "Spin–orbit coupling is left out, which can move the gradients at and beside In. In our tests it moved some heavy elements' by next to nothing, and Bi's in Bi₂Se₃ by over half."], "structure": {"cell": {"a": 4.545, "c": 11.754}, "sites": [["La", "2g", 0, 0.5, 0.2458], ["Ag", "1a", 0, 0, 0], ["Ag", "2g", 0, 0.5, 0.6386], ["In", "1c", 0.5, 0.5, 0.5], ["In", "1d", 0, 0, 0.5], ["In", "2g", 0, 0.5, 0.865], ["Al", "1b", 0.5, 0.5, 0]], "relaxed_in": "r²SCAN", "starting_structure": "a calculated one from the Alexandria database"}, "values": {"sites": {"La": {"Vzz_1e21_V_per_m2": 6.01, "asymmetry": 0.45, "isotope": "139La", "quadrupole_coupling_size_MHz": 29.9, "highest_NQR_line_MHz": 6.28}, "Ag1": {"Vzz_1e21_V_per_m2": -3.82, "asymmetry": 0.0}, "Ag2": {"Vzz_1e21_V_per_m2": -0.74, "asymmetry": 0.37}, "In1": {"Vzz_1e21_V_per_m2": -9.05, "asymmetry": 0.0, "isotope": "115In", "quadrupole_coupling_size_MHz": 169, "highest_NQR_line_MHz": 28.2}, "In2": {"Vzz_1e21_V_per_m2": -7.43, "asymmetry": 0.0, "isotope": "115In", "quadrupole_coupling_size_MHz": 139, "highest_NQR_line_MHz": 23.1}, "In3": {"Vzz_1e21_V_per_m2": 0.48, "asymmetry": 0.01, "isotope": "115In", "quadrupole_coupling_size_MHz": 8.98, "highest_NQR_line_MHz": 1.5}, "Al": {"Vzz_1e21_V_per_m2": -1.35, "asymmetry": 0.0, "Vzz_axis": "along c", "isotope": "27Al", "quadrupole_coupling_size_MHz": 4.8, "highest_NQR_line_MHz": 1.44}}}, "ground_state": {"method": "r²SCAN", "program": "dft", "energy_above_hull_meV_per_atom": 27, "magnetic_order": "none"}, "notes_on_the_results": {"notes": ["By Löwdin's projections, Al's p orbital along the axis of Vzz holds 0.79 electrons, and the two across it 0.74 each on average. These counts move charge from anions to cations, so they compare only between sites with like neighbours, and to about 0.03 electron. In our tests an imbalance of under 0.2 electron followed the gradient poorly.", "At La, Ag1, Ag2, In1, In2 and In3, a coarser mesh of k-points may change the gradient by up to a quarter, or by 0.04 × 10²¹ V/m² where it is small."]}, "run_times": {"this_property": ["r²SCAN single point with electric field gradients, 2 runs (10 atoms): 27 s (1,620 k-points) and 29 s (768 k-points) on 16 vCPUs (Intel Xeon).", "r²SCAN single point (10 atoms, 384 k-points): 51 s on 4 vCPUs (Intel Xeon).", "Together these used 18 vCPU-minutes."]}}